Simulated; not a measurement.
{"formula": "Ca2PdAl3", "space_group": "R-3m", "property": "optical response and colour of a metal", "method": {"name": "r²SCAN", "program": "dft", "known_error": "In our tests on 21 metals, its reflectance near 633 nm missed the measured one by 4 percentage points in the median, but by 19 to 28 in copper, TiN and AuAl₂, and in an earlier test by 38 in VN."}, "notes": ["The spectrum is that of independent particles, without local fields or spin–orbit coupling. The free electrons' damping isn't calculated, but taken as 0.1 eV. The transitions between bands are smeared by 0.1 eV, and their lifetimes, which would smooth peaks and dips, are left out.", "A reflectance is a flat surface's at normal incidence, and the colour is that of its mirror reflection in daylight. They and ε are means over polarisations. The film is free-standing and has that mean ε, and the sunlight is AM1.5G. The sphere is far smaller than the wavelength, and a value for a range is a mean over photon energy.", "The lowest plasmon is taken as the first energy at which ε₁ rises through zero with an ε₂ under 2, or under 5 if that zero is sharp. The strongest peak of energy loss can lie far higher. Over 8 eV ε₁ often grazes zero, so the plasmon can be many eV wide, and another zero could have counted. Its energy hasn't been tested against measurement."], "values": {"unscreened_plasma_energy_of_free_electrons_eV": 5.03, "least_unscreened_plasma_energy_over_polarisations_eV": 4.66, "polarisation_of_plasmon_and_onset": "across c", "lowest_plasmon_eV": 13.19, "interband_onset_eV": null, "reflectance_percent": {"450 nm": 59, "550 nm": 66, "633 nm": 65, "650 nm": 65}, "permittivity_at_633_nm": {"ε1": -9.5, "ε2": 15}, "interband_ε2": {"0.5 eV": 58, "0.75 eV": 39, "1 eV": 38, "1.25 eV": 29, "1.5 eV": 21, "2 eV": 14, "3 eV": 5.4, "5 eV": 6.7}, "plasmonic_quality_−ε1/ε2_at_633_nm": 0.65, "colour_CIELAB": {"L*": 84, "a*": -5, "b*": 5, "C*": 7}, "sunlight_absorbed_by_an_opaque_piece_percent": 33, "daylight_through_a_10_nm_film_percent": 30, "width_of_hyperbolic_range_eV": 0.0, "absorption_of_a_small_sphere_in_water_um2_per_um3": {"400 to 700 nm": 28, "700 to 1350 nm": 4.9}, "mean_interband_ε2_from_800_to_2500_nm": 35}, "structure": {"cell": {"a": 5.547, "c": 13.561}, "sites": [["Ca", "6c", 0, 0, 0.374], ["Pd", "3a", 0, 0, 0], ["Al", "9d", 0.5, 0, 0.5]], "relaxed_in": "r²SCAN", "starting_structure": "a calculated one from the Alexandria database"}, "ground_state": {"method": "r²SCAN", "program": "dft", "energy_above_hull_meV_per_atom": 34, "magnetic_order": "none"}, "notes_on_the_results": {"notes": ["The free electrons' plasma energy is 5.03 eV (5.2 across c and 4.7 along c). The plasmon is given for light polarised across c, where the crystal conducts best. With the transitions between bands, the lowest plasmon lies at 13.19 eV, where that polarisation's ε₁ rises through zero and ε₂, with the free electrons' part, is 0.44.", "Up to 8 eV, the mean ε₂ of the transitions between bands has a local peak of 7.9 at 4.0 eV. For light polarised across c, the ε₂ of the transitions between bands is already over 1 at 0.3 eV, the lowest energy that is looked at, so no onset is given. A clear window, in which it stays under 1 just above the plasmon, is looked for only where the plasmon lies under 5 eV.", "At 633 nm, by axis, ε is −12 + 14i across c and −4.9 + 16i along c. Depending on the polarisation, it reflects 68% across c and 57% along c, a contrast of 12 points by the unrounded values.", "Between 0.5 and 5 eV, a small sphere of it in water absorbs with its most prominent peak at 2.90 eV, where its cross-section for each volume is 58 μm² per μm³ and ε is −3.4 + 5.2i for the polarisation that absorbs most. By 5 eV that cross-section has risen further, to 79. The sphere's plasmon needs ε₁ near −3.5 and a small ε₂.", "From 3.17 eV to 3.90 eV, ε₁ is negative for one polarisation and positive for another. But to count as hyperbolic it has to be larger in size than ε₂ in both, and no such range is 0.05 eV wide. Within that stretch it comes nearest at 3.48 eV, where ε is −1.7 + 6.1i across c and 1.4 + 7.4i along c.", "The remaining notes are on the crystal's structure and ground state.", "The crystal lies 34 meV per atom above another structure of this formula, one from Alexandria in space group P6_3/mmc."]}, "run_times": {"this_property": ["r²SCAN single point with independent-particle optics (6 atoms, 8×8×8 k-mesh, 78 bands, k·p interpolation between the k-points): 25 s on 4 vCPUs (AMD EPYC)."]}}